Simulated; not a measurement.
{"formula": "MgNb4VO12", "space_group": "P1", "property": "band gap", "method": {"name": "HSE06, without phonons or spin–orbit coupling", "program": "dft", "known_error": "In our tests on seven magnetic oxides of Ti or V, HSE06's gap was 0.9 to 2.2 eV wider than the measured one."}, "notes": ["HSE06 can hold up moments and open a false gap in a compound that is really a metal, as many with one d electron or a mixed valence are.", "The remaining notes are on the crystal's structure and ground state.", "r²SCAN+U can choose the wrong magnetic order, or give one to a crystal that really has none."], "values": {"band_gap_eV": 1.62, "gap_type": null, "least_direct_gap_eV": null, "sizes_of_the_largest_moments_within_atomic_spheres_μB": {"V": 2.07}}, "structure": {"cell": {"a": 5.225, "b": 5.56, "c": 7.637, "alpha": 85.09, "beta": 89.98, "gamma": 89.99}, "sites": [["Mg", "1a", 0.0013, 0.0003, 0.0003], ["Nb", "1a", 0.501, 0.0813, 0.7896], ["Nb", "1a", 0.5011, 0.0731, 0.2846], ["Nb", "1a", 0.9976, 0.574, 0.7896], ["Nb", "1a", 0.9985, 0.5818, 0.2924], ["V", "1a", 0.4981, 0.4876, 0.4947], ["O", "1a", 0.0873, 0.627, 0.0557], ["O", "1a", 0.1985, 0.9095, 0.7715], ["O", "1a", 0.2102, 0.317, 0.3602], ["O", "1a", 0.3143, 0.4275, 0.7385], ["O", "1a", 0.3188, 0.7931, 0.3708], ["O", "1a", 0.3619, 0.1081, 0.0562], ["O", "1a", 0.5943, 0.1249, 0.5515], ["O", "1a", 0.6899, 0.4132, 0.2656], ["O", "1a", 0.7197, 0.825, 0.8586], ["O", "1a", 0.818, 0.9309, 0.2348], ["O", "1a", 0.8202, 0.2922, 0.8763], ["O", "1a", 0.8633, 0.6095, 0.5581]], "relaxed_in": "r²SCAN+U (U = 1 eV on V)", "starting_structure": "a calculated one from the Materials Project"}, "ground_state": {"method": "r²SCAN+U", "program": "dft", "energy_above_hull_meV_per_atom": 70, "band_gap_eV": 1.02, "magnetic_order": "antiferromagnetic"}, "notes_on_the_results": {"notes": ["Whether the gap is direct is left open, since the calculated cell, of 36 atoms, is nearly 4 copies of a smaller one, whose bands it folds together."]}, "run_times": {"this_property": ["HSE06 single point with band energies (36 atoms, 18 k-points, bands at 10 k-points, spin-polarised): 3.0 min on 16 vCPUs (AMD EPYC)."]}}